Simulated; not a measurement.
{"formula": "Rb2CrI5", "space_group": "Cm", "property": "magnetic ground state among collinear orders", "method": {"name": "r²SCAN+U+rVV10 (U = 1 eV on Cr)", "program": "dft", "known_error": "On oxides and halides with a U in our tests, it told rightly whether a magnet has a net moment or is an antiferromagnet in 158 of 184, missed measured ordered moments by 0.3 μB on average, and gave an order to 10 of 11 that really have none. Its competing phases and elements may have used any of our builds. Put on one zero, their energies agreed within 0.13 meV per atom in nine of ten, but about one magnetic run in fifty ended in another state."}, "notes": ["The moments are spins alone, and a site's is that within a sphere whose radius is about 0.4 of its atom's shortest bond.", "A label such as I1 counts that element's sites, in the structure's order.", "The values with spin–orbit coupling rest on a further run, with no atom moved and the spins started along c. All the others leave it out.", "In our tests on five chlorides and bromides, the gap in r²SCAN with a U was up to 1.5 eV too narrow.", "With spin–orbit coupling a gap in r²SCAN+U+rVV10 is usually too narrow, so it needn't be nearer the real one than the gap without."], "caution": "Some of these results are doubtful; see the notes after them.", "structure": {"cell": {"a": 10.1, "b": 11.766, "c": 7.667, "beta": 130.27}, "sites": [["Rb", "4b", 0, 0.2396, 0], ["Cr", "2a", 0.4676, 0, 0.4947], ["I", "2a", 0.1942, 0, 0.4596], ["I", "2a", 0.2915, 0, 0.0382], ["I", "2a", 0.7092, 0, 0.9576], ["I", "4b", 0.002, 0.271, 0.4997]], "relaxed_in": "r²SCAN+U+rVV10 (U = 1 eV on Cr)", "starting_structure": "a calculated one from the Alexandria database"}, "values": {"magnetic_order": "antiferromagnetic", "kind_of_order_is_decided_in_this_method": true, "net_moment_μB_per_formula_unit": 0.0, "site_moments_μB": {"Cr": [3.15, -3.15], "I1": [0.08, -0.08], "I2": [0.05, -0.05], "I3": [0.05, -0.05], "I4": [0.05, -0.05]}, "with_spin_orbit": {"sizes_of_spin_moments_μB": {"Cr": 3.17}}, "without_it_on_the_same_k_points": {"sizes_of_spin_moments_μB": {"Cr": 3.15}}, "list_of_orders": [{"order": "the ground state's order (spins opposed in none of the Cr–Cr pairs at 7.66 Å and half at 7.75 Å)", "energy_meV_per_magnetic_atom": -2.6}, {"order": "parallel spins", "energy_meV_per_magnetic_atom": 0}, {"order": "spins opposed in all of the Cr–Cr pairs at 7.66 Å and none at 7.75 Å", "energy_meV_per_magnetic_atom": 0.1}, {"order": "spins opposed in none of the Cr–Cr pairs at 7.66 Å and all at 7.75 Å", "energy_meV_per_magnetic_atom": 1.1}]}, "ground_state": {"method": "r²SCAN+U+rVV10", "program": "dft", "energy_above_hull_meV_per_atom": 65}, "notes_on_the_results": {"notes": ["By their coarse meshes of k-points, the list's energies can be several meV off.", "Spins are parallel out to 7.67 Å, and opposed in half of the Cr–Cr pairs at 7.75 Å and in all at 7.79 Å. The spins form alternating (110) layers, 6.4 Å apart. With its spins parallel, the net moment is 3.00 μB per formula unit, which counts the spin outside the spheres too.", "This is the lowest state found from six collinear starts. The list's distances and energies, per Cr, are from rougher runs with fewer k-points, on the structure relaxed from parallel spins. With the two compared states relaxed and with the full k-points, this state lies 3.1 meV per Cr below parallel spins. The list leaves out further states, from +2.2 up.", "In its magnetic order, a distortion strains the crystal by up to 0.2% and shifts atoms by up to 0.04 Å, which is averaged out in the structure that is given."]}}